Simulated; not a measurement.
{"formula": "ErAl3(BO3)4", "space_group": "R32", "property": "orbital make-up of the electronic states", "method": {"name": "r²SCAN, with Löwdin's projections of the states", "program": "our DFT code", "known_error": "In our tests on 61 crystals, our DFT code and VASP agreed within 0.05 eV on a centre and 1 point on a share nine times in ten, but another choice of orbitals often changes a share by 10 to 60% of itself, and typically moves a centre by 0.1 eV, or by 0.3 for an early metal's d and 0.7 for a metal's p."}, "notes": ["Our DFT code projects the states on free atoms' orbitals, made orthogonal by Löwdin's method, and our own script averages over energy, so counts and shares are approximate.", "A shell's centre is the mean energy of the middle 80% of its filled states, over all its element's atoms, and its marks are the means around their 10% and 90% points. Its count includes its share of the bonds, so a formally empty shell has one too.", "What a shell has below the lowest energy that is counted, as in the 2s bands of N, O and F, is left out, so its count can be short.", "Energies are from the valence-band top, and states are counted down to −12 eV. A shell may have gaps between its marks, so its centre is a mean and needn't be a level. Weight in a distant band can pull a mark far out, and the centre too.", "The shares of the highest filled and the lowest empty state are means over any states that are degenerate with them. Those within 0.3 eV can differ, since a flatter band nearby can outweigh that state.", "The rest of the states lies in shells that aren't named, such as most elements' outer s, or in no orbital, as between the atoms. Most metals' empty p shells aren't projected on, so their neighbours' counts and shares take in part of that weight.", "The d shell of Er is wide enough to take in part of the neighbours' states, so its weight in the filled states can be too high.", "The remaining notes are on the crystal's structure and ground state.", "Er is calculated as trivalent, with its 4f electrons held in the core, so their moment and levels are left out. Its PAW file is pslibrary's, regenerated with an added f projector that was set by agreement with VASP.", "The gap in r²SCAN is usually too narrow, but the 4f levels that are left out, above all Pr's and Tb's, can really lie inside a wide gap, and make the real one narrower still."], "structure": {"cell": {"a": 9.269, "c": 7.2}, "sites": [["Er", "3a", 0, 0, 0], ["Al", "9d", 0.5556, 0, 0], ["B", "3b", 0, 0, 0.5], ["B", "9e", 0.4435, 0, 0.5], ["O", "9e", 0.5918, 0, 0.5], ["O", "9e", 0.8512, 0, 0.5], ["O", "18f", 0.0328, 0.2159, 0.1867]], "relaxed_in": "r²SCAN", "starting_structure": "a measured one from the Crystallography Open Database"}, "values": {"filled_shells": {"Er 5d": {"electrons_per_atom": 1.1, "centre_eV": -3.16, "lower_mark_eV": -6.1, "upper_mark_eV": -1.2}, "Al 3p": {"electrons_per_atom": 0.7, "centre_eV": -4.46, "lower_mark_eV": -7.0, "upper_mark_eV": -1.8}, "B 2p": {"electrons_per_atom": 1.0, "centre_eV": -4.72, "lower_mark_eV": -6.5, "upper_mark_eV": -2.4}, "O 2p": {"electrons_per_atom": 5.0, "centre_eV": -2.96, "lower_mark_eV": -6.5, "upper_mark_eV": -0.6}}, "shares_within_0.3_eV_of_the_valence_band_top_percent": {"O 2p": 96, "B 2p": 1, "Er 5d": 1, "the rest": 1}, "shares_within_0.3_eV_of_the_conduction_band_bottom_percent": {"Er 5d": 71, "B 2p": 16, "O 2p": 8, "Al 3p": 1, "the rest": 4}, "shares_of_the_highest_filled_state_percent": {"O 2p": 96, "B 2p": 1, "Er 5d": 1, "the rest": 1}, "shares_of_the_lowest_empty_state_percent": {"Er 5d": 59, "B 2p": 24, "O 2p": 9, "Al 3p": 2, "the rest": 6}}, "ground_state": {"method": "r²SCAN", "program": "our DFT code", "energy_above_hull_meV_per_atom": 0, "magnetic_order_without_4f_moments": "none"}, "run_times": {"this_property": ["Our DFT code, r²SCAN single point with density of states (20 atoms, 5×5×5 k-mesh, 11×11×11 k-mesh for the density of states): 22 s on 16 vCPUs (AMD EPYC)."]}}